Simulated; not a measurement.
{"material": "GaN with Sc on 33.3% of the cation sites, as a (0001) film at -3% biaxial strain", "series": ["GaN with n Sc on cation sites, in a cell of 48 formula units, as a film at -3% strain: the number n changes", "GaN with 16 Sc on cation sites, in a cell of 48 formula units, as a film: the strain changes", "GaN with 16 X on cation sites, in a cell of 48 formula units, as a film at -3% strain: the element X changes"], "method": "Plane-wave PAW DFT in our DFT code, with static nuclei, in a neutral periodic cell of 48 formula units, Ga32Sc16N48. Structures were searched with the learned potential PET-MAD, which also proposed the steps, and relaxed on r²SCAN+rVV10's forces at the k-point (¼, ¼, ¼). Values in r²SCAN, PBEsol and LDA are each relaxed again in that functional, on its own lattice, and HSE06's are single points on the r²SCAN+rVV10 structures. Energies, gaps and charges are taken on four k-points that include Γ, after a search for lower electronic states, which also tries spin in the main method, and in the others if the gap is narrow. A gap is between the last filled and the first empty level there, a defect's included. The smooth cutoff is centred at 570 eV, or 510 eV in HSE06. The film is a bulk cell with no surfaces, whose plane is held at this strain from the same composition's stress-free wurtzite phase (positive is tensile). Its height is free. The cations are in one fixed quasi-random arrangement. Coordinations are Hoppe's effective ones, with their weighted bond lengths. The layered structure is the wurtzite's own cell, relaxed with each column's mean buckling held at zero, so it needn't be a minimum. Two cells' levels are lined up by the mean electrostatic potential at their N atoms. There is no vibrational, surface or interface energy.", "known_errors": ["The checks against measurements give mean differences, for r²SCAN+rVV10 unless another method is named. Our marks were set beforehand. A value's is in brackets, and changes between compositions or stresses have to be within 50% of their size, with 80% going the right way.", "The lattice constant a, against AlScN and GaScN films: 0.8% off on 13 values (mark 1%); the changes are 31% off; 9 of 9 go the right way. This met our marks.", "The ratio c/a, against AlScN, AlBN, GaScN and ZnMgO films: 0.9% off on 20 values (mark 1.5%); the changes are 33% off; 12 of 12 go the right way. This met our marks.", "The HSE06 gap, against AlScN, AlBN, AlYN and ZnMgO films: 12% off on 13 values (mark 10%); the changes are 39% off; 7 of 8 go the right way. This missed our marks.", "The dopant's share past which rock salt is lower than wurtzite, against where it first appears in films: 33% off on 4 values (mark 25%). This missed our marks. It's 49% against 35 to 40% in AlScN, 37% against 58% in ZnMgO, and 19% against 30% in AlCrN.", "Other dopants weren't checked, nor the effects of vacancies or strain.", "VASP's r²SCAN+rVV10 differs by 1% on 7 energies (of 339 meV per formula unit on average).", "In undoped crystals, on 33 energies (of 350 meV per formula unit on average), the differences from the RPA are 3% for r²SCAN+rVV10, 5% for r²SCAN, 9% for PBEsol, 6% for LDA and 4% for HSE06.", "A doped cell's stress-free phases are searched twice, the second time harder. So a lower form may remain.", "Another quasi-random arrangement of the dopants changed 36 energies between phases by 5% on average, and 27 meV per formula unit at most."], "energy_over_the_wurtzite_phase_meV_per_formula_unit": {"layered hexagonal (held flat)": {"r²SCAN+rVV10": 505.1, "r²SCAN": 490.3, "PBEsol": 475.8, "LDA": 498.1, "HSE06": 497.9, "methods_agree_on_the_sign": "yes"}}, "lowest_of_these": {"r²SCAN+rVV10": "wurtzite", "r²SCAN": "wurtzite", "PBEsol": "wurtzite", "LDA": "wurtzite", "HSE06": "wurtzite"}, "changes": {"from": "GaN with Sc on 33.3% of the cation sites, as a (0001) film at 0% biaxial strain", "the layered hexagonal (held flat) phase's energy over the wurtzite phase's, in meV per formula unit": {"r²SCAN+rVV10": 185.2, "r²SCAN": 165.8, "PBEsol": 175.7, "LDA": 189.5, "HSE06": 168.7, "methods_agree_on_the_sign": "yes"}, "the wurtzite phase's gap, in eV": {"r²SCAN+rVV10": 0.2, "r²SCAN": 0.19, "PBEsol": 0.18, "LDA": 0.18, "HSE06": 0.23, "methods_agree_on_the_sign": "yes"}, "the wurtzite phase's last filled and first empty levels, in eV": {"HSE06": [-0.11, 0.12]}}, "phases": {"wurtzite": {"search": "PET-MAD relaxed 17 starts, of which 17 kept this phase, and r²SCAN+rVV10 refined 1.", "r²SCAN+rVV10": {"a_A": 3.2, "c_A": 5.346, "c_over_a": 1.67, "mean_u": 0.3736, "least_and_most_buckling_of_a_column_A": [0.56, 0.74], "volume_per_cation_site_A3": 23.71, "by_element": {"Ga": {"coordination": 4.0, "bond_A": 1.938, "bader_charge_e": 1.65}, "Sc": {"coordination": 4.0, "bond_A": 2.053, "bader_charge_e": 1.87}, "N": {"coordination": 3.9, "bond_A": 1.968, "bader_charge_e": -1.72}}, "mean_stress_in_the_plane_GPa": -9.8}, "r²SCAN": {"a_A": 3.205, "c_A": 5.357}, "PBEsol": {"a_A": 3.2, "c_A": 5.349}, "LDA": {"a_A": 3.172, "c_A": 5.301}, "gap_eV": {"r²SCAN+rVV10": 3.13, "r²SCAN": 3.13, "PBEsol": 2.67, "LDA": 2.86, "HSE06": 3.97}}, "layered hexagonal (held flat)": {"r²SCAN+rVV10": {"a_A": 3.2, "c_A": 5.607, "c_over_a": 1.752, "mean_u": 0.5, "least_and_most_buckling_of_a_column_A": [0.0, 0.0], "volume_per_cation_site_A3": 24.87, "by_element": {"Ga": {"coordination": 3.2, "bond_A": 1.853, "bader_charge_e": 1.61}, "Sc": {"coordination": 3.9, "bond_A": 2.052, "bader_charge_e": 1.89}, "N": {"coordination": 3.2, "bond_A": 1.901, "bader_charge_e": -1.7}}, "mean_stress_in_the_plane_GPa": -15.9}, "r²SCAN": {"a_A": 3.205, "c_A": 5.7}, "PBEsol": {"a_A": 3.2, "c_A": 5.651}, "LDA": {"a_A": 3.172, "c_A": 5.584}, "gap_eV": {"r²SCAN+rVV10": 2.05, "r²SCAN": 2.04, "PBEsol": 1.61, "LDA": 1.72, "HSE06": 2.76}, "last_filled_and_first_empty_levels'_shifts_from_the_wurtzite_phase_eV": {"HSE06": [0.64, -0.57]}}}, "r²SCAN+rVV10_structure_of_the_wurtzite_phase": {"cell_A": [[9.6, 0.0, 0.0], [0.0, 11.086, 0.0], [0.0, 0.0, 10.692]], "fractional_positions": {"Ga": "0.9981 0.0064 0.9979; 0.1663 0.2461 0.9989; 0.9980 0.1624 0.2479; 0.9958 0.0052 0.5005; 0.1586 0.2523 0.5005; 0.9964 0.1682 0.7497; 0.1648 0.4144 0.7504; 0.9956 0.6684 0.2566; 0.1606 0.9217 0.2532; 0.9950 0.4974 0.5069; 0.9961 0.6669 0.7463; 0.1611 0.9193 0.7494; 0.3326 0.1677 0.2559; 0.5049 0.4122 0.2525; 0.5072 0.2500 0.4960; 0.3347 0.4972 0.0036; 0.5012 0.7487 0.9968; 0.5063 0.9193 0.2545; 0.5075 0.7506 0.5038; 0.5039 0.9149 0.7457; 0.8316 0.2475 0.9956; 0.6698 0.1629 0.2560; 0.6720 0.9986 0.5007; 0.8333 0.2488 0.5030; 0.6709 0.1646 0.7447; 0.8331 0.4146 0.7477; 0.6630 0.5002 0.9970; 0.8362 0.9190 0.2550; 0.6738 0.5011 0.5038; 0.8316 0.7512 0.5035; 0.6712 0.6686 0.7471; 0.8371 0.9195 0.7455", "Sc": "0.1638 0.4112 0.2483; 0.9970 0.4944 0.9922; 0.1573 0.7533 0.0027; 0.1610 0.7525 0.4979; 0.3324 0.9980 0.0059; 0.5023 0.2535 0.0067; 0.3363 0.0017 0.4905; 0.3309 0.1639 0.7449; 0.5063 0.4155 0.7486; 0.3369 0.6703 0.2438; 0.3362 0.4969 0.4973; 0.3336 0.6691 0.7554; 0.6697 0.0004 0.9982; 0.8303 0.4124 0.2522; 0.8304 0.7519 0.9961; 0.6679 0.6691 0.2525", "N": "0.9977 0.0006 0.1836; 0.1650 0.2367 0.1818; 0.9962 0.1679 0.4334; 0.1550 0.4157 0.4410; 0.9995 0.0050 0.6839; 0.1547 0.2528 0.6828; 0.9990 0.1705 0.9340; 0.1762 0.4094 0.9353; 0.9968 0.5079 0.1850; 0.1566 0.7563 0.1988; 0.9874 0.6594 0.4392; 0.1544 0.9254 0.4330; 0.9994 0.4995 0.6922; 0.1576 0.7544 0.6930; 0.9955 0.6636 0.9260; 0.1578 0.9248 0.9316; 0.3350 0.0000 0.2058; 0.5027 0.2450 0.2018; 0.3312 0.1818 0.4390; 0.5162 0.4139 0.4355; 0.3328 0.9882 0.6854; 0.5087 0.2434 0.6777; 0.3313 0.1683 0.9384; 0.4980 0.4233 0.9401; 0.3414 0.4919 0.1879; 0.5056 0.7629 0.1773; 0.3425 0.6726 0.4386; 0.5145 0.9117 0.4358; 0.3272 0.4966 0.6893; 0.5100 0.7518 0.6846; 0.3336 0.6637 0.9525; 0.5004 0.9094 0.9275; 0.6701 0.0006 0.1953; 0.8328 0.2398 0.1799; 0.6711 0.1635 0.4389; 0.8338 0.4133 0.4475; 0.6695 0.9993 0.6849; 0.8337 0.2495 0.6857; 0.6701 0.1697 0.9262; 0.8200 0.4099 0.9308; 0.6607 0.4973 0.1792; 0.8402 0.7572 0.1908; 0.6696 0.6657 0.4467; 0.8361 0.9165 0.4395; 0.6781 0.5061 0.6844; 0.8346 0.7538 0.6874; 0.6588 0.6620 0.9302; 0.8423 0.9229 0.9265"}}, "run_times": ["one phase's search with PET-MAD, and its r²SCAN+rVV10 relaxations in our DFT code (96 atoms): 135 s on 4 vCPUs (AMD EPYC).", "one phase's search with PET-MAD, and its r²SCAN+rVV10 relaxations in our DFT code (96 atoms): 121 s on 8 vCPUs (AMD EPYC).", "one phase's r²SCAN+rVV10 relaxations in our DFT code as a clamped film, with starts and steps from PET-MAD (96 atoms): 113 s on 8 vCPUs (AMD EPYC).", "one route's r²SCAN+rVV10 relaxations and elastic bands in our DFT code, with starts and steps from PET-MAD (96 atoms): 2,211 s on 8 vCPUs (Intel Xeon).", "r²SCAN+rVV10 single points in our DFT code, with a search for lower electronic states and Bader charges (96 atoms): 1,640 s on 8 vCPUs (Intel Xeon).", "the phases, bands and saddle relaxed again in r²SCAN, in our DFT code, with steps from PET-MAD (96 atoms): 624 s on 8 vCPUs (AMD EPYC).", "r²SCAN single points in our DFT code, with a search for lower electronic states (96 atoms): 250 s on 8 vCPUs (Intel Xeon).", "the phases, bands and saddle relaxed again in PBEsol, in our DFT code, with steps from PET-MAD (96 atoms): 445 s on 8 vCPUs (Intel Xeon).", "PBEsol single points in our DFT code, with a search for lower electronic states (96 atoms): 84 s on 8 vCPUs (Intel Xeon).", "the phases, bands and saddle relaxed again in LDA, in our DFT code, with steps from PET-MAD (96 atoms): 673 s on 8 vCPUs (AMD EPYC).", "LDA single points in our DFT code, with a search for lower electronic states (96 atoms): 80 s on 8 vCPUs (Intel Xeon).", "HSE06 single points in our DFT code, with a search for lower electronic states (96 atoms): 2,288 s on 16 vCPUs (Intel Xeon)."]}